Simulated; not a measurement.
{"formula": "La5Ta2O12", "space_group": "C2/m", "property": "infrared spectrum", "method": {"name": "r²SCAN, from the harmonic vibrations at Γ and the Born charges, with those charges from Berry phases, and with the electronic permittivity in HSE06", "program": "dft", "known_error": "In our tests of r²SCAN on 200 measured infrared and Raman lines of 41 crystals, half of the frequencies were within 1.6% and nine in ten within 7%, soft ones worst, but no intensity was compared with a measurement; none of those tests was on a magnet."}, "notes": ["In our tests HSE06's electronic permittivity was 5% below the measured one in MnO, and 7 to 25% below PBEsol+U's in four oxides.", "By symmetry, the optical modes are 15Ag + 12Bg, seen in Raman spectra alone; and 11Au + 16Bu, seen in infrared spectra alone.", "Only a few kinds of bond are examined in naming a mode's motion, so it may also stretch others.", "The magnetic order has less symmetry than the atoms, and the modes are averaged over its domains, so any splitting that it causes is left out.", "The lines are at their harmonic, transverse frequencies. Stability away from Γ wasn't calculated. Intensities are areas, averaged over directions and for a mole of the formula as it's written. A relative one has the largest as 100, and is null where symmetry forbids the line. Brackets give the direction of the field that is absorbed. Only the main shares of the kinetic energy are given.", "The values leave out spin–orbit coupling.", "The remaining notes are on the crystal's structure and ground state.", "r²SCAN can choose the wrong magnetic order, or give one to a crystal that really has none."], "caution": "Some of these results are doubtful; see the notes after them.", "structure": {"cell": {"a": 12.987, "b": 6.112, "c": 7.847, "beta": 107.43}, "sites": [["La", "2a", 0, 0, 0], ["La", "4i", 0.3073, 0, 0.1406], ["La", "4i", 0.3076, 0, 0.6685], ["Ta", "4h", 0, 0.2348, 0.5], ["O", "4i", 0.0014, 0, 0.6844], ["O", "4i", 0.4989, 0, 0.6717], ["O", "8j", 0.156, 0.2494, 0.0788], ["O", "8j", 0.1577, 0.2606, 0.5777]], "relaxed_in": "r²SCAN", "starting_structure": "a calculated one from the Alexandria database"}, "values": {"infrared_active_lines": 27, "strongest_line_cm-1": 272, "its_intensity_km_per_mol": 2527, "total_intensity_km_per_mol": 19060, "highest_polar_longitudinal_frequency_cm-1": 696, "lines": [{"frequency_cm-1": 74, "symmetry": "Au (∥ b)", "relative_intensity": 0, "raman_active": false, "kinetic_energy": "Ta 56%, La 37%"}, {"frequency_cm-1": 87, "symmetry": "Bu (⊥ b)", "relative_intensity": 1, "raman_active": false, "kinetic_energy": "La 70%, Ta 25%"}, {"frequency_cm-1": 93, "symmetry": "Bg", "relative_intensity": null, "raman_active": true, "kinetic_energy": "Ta 68%, La 28%"}, {"frequency_cm-1": 106, "symmetry": "Ag", "relative_intensity": null, "raman_active": true, "kinetic_energy": "La 98%"}, {"frequency_cm-1": 116, "symmetry": "Bu (⊥ b)", "relative_intensity": 2, "raman_active": false, "kinetic_energy": "La 80%, Ta 16%"}, {"frequency_cm-1": 118, "symmetry": "Au (∥ b)", "relative_intensity": 2, "raman_active": false, "kinetic_energy": "La 97%"}, {"frequency_cm-1": 120, "symmetry": "Bg", "relative_intensity": null, "raman_active": true, "kinetic_energy": "Ta 54%, La 43%"}, {"frequency_cm-1": 127, "symmetry": "Bu (⊥ b)", "relative_intensity": 6, "raman_active": false, "kinetic_energy": "La 87%"}, {"frequency_cm-1": 133, "symmetry": "Au (∥ b)", "relative_intensity": 1, "raman_active": false, "kinetic_energy": "La 92%"}, {"frequency_cm-1": 134, "symmetry": "Ag", "relative_intensity": null, "raman_active": true, "kinetic_energy": "La 97%"}, {"frequency_cm-1": 141, "symmetry": "Ag", "relative_intensity": null, "raman_active": true, "kinetic_energy": "La 89%"}, {"frequency_cm-1": 152, "symmetry": "Bg", "relative_intensity": null, "raman_active": true, "kinetic_energy": "La 56%, Ta 40%"}, {"frequency_cm-1": 156, "symmetry": "Bu (⊥ b)", "relative_intensity": 6, "raman_active": false, "kinetic_energy": "La 60%, O 26%"}, {"frequency_cm-1": 166, "symmetry": "Bu (⊥ b)", "relative_intensity": 11, "raman_active": false, "kinetic_energy": "La 62%, O 21%, Ta 17%"}, {"frequency_cm-1": 180, "symmetry": "Ag", "relative_intensity": null, "raman_active": true, "kinetic_energy": "La 54%, O 31%"}, {"frequency_cm-1": 198, "symmetry": "Bu (⊥ b)", "relative_intensity": 47, "raman_active": false, "kinetic_energy": "La 77%, O 20%"}, {"frequency_cm-1": 204, "symmetry": "Ag", "relative_intensity": null, "raman_active": true, "kinetic_energy": "O 63%, Ta 25%"}, {"frequency_cm-1": 209, "symmetry": "Bg", "relative_intensity": null, "raman_active": true, "kinetic_energy": "La 51%, O 30%, Ta 18%"}, {"frequency_cm-1": 219, "symmetry": "Ag", "relative_intensity": null, "raman_active": true, "kinetic_energy": "La 42%, Ta 37%, O 21%"}, {"frequency_cm-1": 223, "symmetry": "Bg", "relative_intensity": null, "raman_active": true, "kinetic_energy": "O 74%, La 17%"}, {"frequency_cm-1": 239, "symmetry": "Au (∥ b)", "relative_intensity": 100, "raman_active": false, "kinetic_energy": "O 86%"}, {"frequency_cm-1": 245, "symmetry": "Au (∥ b)", "relative_intensity": 34, "raman_active": false, "kinetic_energy": "O 97%"}, {"frequency_cm-1": 255, "symmetry": "Bu (⊥ b)", "relative_intensity": 7, "raman_active": false, "kinetic_energy": "O 63%, La 19%, Ta 18%"}, {"frequency_cm-1": 268, "symmetry": "Bg", "relative_intensity": null, "raman_active": true, "kinetic_energy": "O 99%"}, {"frequency_cm-1": 269, "symmetry": "Au (∥ b)", "relative_intensity": 11, "raman_active": false, "kinetic_energy": "O 99%"}, {"frequency_cm-1": 272, "symmetry": "Bu (⊥ b)", "relative_intensity": 100, "raman_active": false, "kinetic_energy": "O 86%"}, {"frequency_cm-1": 274, "symmetry": "Au (∥ b)", "relative_intensity": 41, "raman_active": false, "kinetic_energy": "O 93%"}, {"frequency_cm-1": 285, "symmetry": "Bu (⊥ b)", "relative_intensity": 55, "raman_active": false, "kinetic_energy": "O 76%, La 22%"}, {"frequency_cm-1": 302, "symmetry": "Au (∥ b)", "relative_intensity": 0, "raman_active": false, "kinetic_energy": "O 100%"}, {"frequency_cm-1": 307, "symmetry": "Bg", "relative_intensity": null, "raman_active": true, "kinetic_energy": "O 97%"}, {"frequency_cm-1": 309, "symmetry": "Bg", "relative_intensity": null, "raman_active": true, "kinetic_energy": "O 98%"}, {"frequency_cm-1": 318, "symmetry": "Ag", "relative_intensity": null, "raman_active": true, "kinetic_energy": "O 97%"}, {"frequency_cm-1": 330, "symmetry": "Bg", "relative_intensity": null, "raman_active": true, "kinetic_energy": "O 99%"}, {"frequency_cm-1": 335, "symmetry": "Ag", "relative_intensity": null, "raman_active": true, "kinetic_energy": "O 98%"}, {"frequency_cm-1": 340, "symmetry": "Bu (⊥ b)", "relative_intensity": 77, "raman_active": false, "kinetic_energy": "O 91%"}, {"frequency_cm-1": 353, "symmetry": "Au (∥ b)", "relative_intensity": 12, "raman_active": false, "kinetic_energy": "O 98%", "motion": "stretches Ta–O"}, {"frequency_cm-1": 376, "symmetry": "Ag", "relative_intensity": null, "raman_active": true, "kinetic_energy": "O 92%"}, {"frequency_cm-1": 390, "symmetry": "Ag", "relative_intensity": null, "raman_active": true, "kinetic_energy": "O 99%"}, {"frequency_cm-1": 393, "symmetry": "Au (∥ b)", "relative_intensity": 57, "raman_active": false, "kinetic_energy": "O 99%", "motion": "stretches Ta–O"}, {"frequency_cm-1": 395, "symmetry": "Bu (⊥ b)", "relative_intensity": 11, "raman_active": false, "kinetic_energy": "O 98%"}, {"frequency_cm-1": 408, "symmetry": "Bu (⊥ b)", "relative_intensity": 32, "raman_active": false, "kinetic_energy": "O 96%"}, {"frequency_cm-1": 413, "symmetry": "Bg", "relative_intensity": null, "raman_active": true, "kinetic_energy": "O 100%", "motion": "stretches Ta–O"}, {"frequency_cm-1": 439, "symmetry": "Ag", "relative_intensity": null, "raman_active": true, "kinetic_energy": "O 99%"}, {"frequency_cm-1": 440, "symmetry": "Bu (⊥ b)", "relative_intensity": 24, "raman_active": false, "kinetic_energy": "O 95%", "motion": "stretches Ta–O"}, {"frequency_cm-1": 455, "symmetry": "Bg", "relative_intensity": null, "raman_active": true, "kinetic_energy": "O 99%", "motion": "stretches Ta–O"}, {"frequency_cm-1": 467, "symmetry": "Ag", "relative_intensity": null, "raman_active": true, "kinetic_energy": "O 98%", "motion": "stretches Ta–O"}, {"frequency_cm-1": 500, "symmetry": "Ag", "relative_intensity": null, "raman_active": true, "kinetic_energy": "O 99%"}, {"frequency_cm-1": 513, "symmetry": "Bu (⊥ b)", "relative_intensity": 33, "raman_active": false, "kinetic_energy": "O 96%"}, {"frequency_cm-1": 520, "symmetry": "Bg", "relative_intensity": null, "raman_active": true, "kinetic_energy": "O 93%", "motion": "stretches Ta–O"}, {"frequency_cm-1": 560, "symmetry": "Bu (⊥ b)", "relative_intensity": 31, "raman_active": false, "kinetic_energy": "O 98%", "motion": "stretches Ta–O"}, {"frequency_cm-1": 586, "symmetry": "Bu (⊥ b)", "relative_intensity": 42, "raman_active": false, "kinetic_energy": "O 91%", "motion": "stretches Ta–O"}, {"frequency_cm-1": 616, "symmetry": "Ag", "relative_intensity": null, "raman_active": true, "kinetic_energy": "O 98%", "motion": "stretches Ta–O"}, {"frequency_cm-1": 637, "symmetry": "Au (∥ b)", "relative_intensity": 12, "raman_active": false, "kinetic_energy": "O 100%", "motion": "stretches Ta–O"}, {"frequency_cm-1": 725, "symmetry": "Ag", "relative_intensity": null, "raman_active": true, "kinetic_energy": "O 100%", "motion": "stretches Ta–O"}]}, "ground_state": {"method": "r²SCAN", "program": "dft", "energy_above_hull_meV_per_atom": 38, "magnetic_order": "antiferromagnetic"}, "notes_on_the_results": {"notes": ["The second strongest line, at 239 cm⁻¹, is 100% as strong as the strongest, so a small error could make them change places.", "The Born charges, as means over directions and each element's atoms, are 4.18 for La, 4.83 for Ta and −2.55 for O. A line's dipole needn't follow from the mean Born charges, since their principal values run from 3.43 to 5.11 for La, from 3.19 to 6.07 for Ta and from −4.70 to −0.50 for O.", "The remaining notes are on the crystal's structure and ground state.", "Where a spin is spread over several atoms, as here, the gap in r²SCAN was typically about half of HSE06's in our tests."]}, "run_times": {"this_property": ["r²SCAN finite-difference Γ-point phonons with their ground state (38 atoms, 48 k-points, spin-polarised): 2.2 h on 16 vCPUs (AMD EPYC).", "r²SCAN single point with Berry-phase polarisation, 58 runs (38 atoms, 96 k-points, spin-polarised): 8.6 to 13 min each on 16 vCPUs, summing to 9.9 h.", "HSE06 single point (38 atoms, 18 k-points, spin-polarised): 95 s on 16 vCPUs (AMD EPYC).", "HSE06 DFPT permittivity and Born charges with their ground state (38 atoms, 18 k-points, spin-polarised): 81 min on 32 vCPUs (AMD EPYC).", "Together these used 238 vCPU-hours."]}}